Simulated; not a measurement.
{"formula": "Y6C2Bi3", "space_group": "I4/mmm", "property": "plasma frequency and Fermi velocity", "method": {"name": "r²SCAN+rVV10", "program": "The DFT code and BoltzTraP2 26.3.1", "known_error": "In our tests on 28 metals, its plasma frequencies missed the measured ones by 13% in the median and were mostly too high, most of all in the magnets Fe and FeSn, at 1.7 and 2.6 times the measured."}, "notes": ["BoltzTraP2 interpolated the bands from 198 irreducible k-points. The sums over the Fermi surface are at 300 K, without spin–orbit coupling. The plasma frequency is Drude's, unscreened. All electrons are taken to have one mean free path λ, which isn't calculated. Correlations that make electrons heavier are left out."], "values": {"plasma_frequency_eV": 1.95, "rms_fermi_velocity_1e5_m_per_s": 3.46, "resistivity_times_mean_free_path_1e-16_ohm_m2": 47.2, "lowest_plasma_frequency_eV": 0.82, "highest_plasma_frequency_eV": 2.32, "resistivity_times_mean_free_path_along_best_axis_1e-16_ohm_m2": 33.9, "resistivity_times_mean_free_path_along_worst_axis_1e-16_ohm_m2": 215}, "structure": {"cell": {"a": 4.765, "c": 25.356}, "sites": [["Y", "4e", 0, 0, 0.3091], ["Y", "8g", 0, 0.5, 0.0848], ["C", "4e", 0, 0, 0.398], ["Bi", "2a", 0, 0, 0], ["Bi", "4e", 0, 0, 0.181]], "relaxed_in": "r²SCAN+rVV10", "starting_structure": "a calculated one from the Alexandria database"}, "ground_state": {"method": "r²SCAN+rVV10", "program": "dft", "energy_above_hull_meV_per_atom": 21, "magnetic_order": "none"}, "notes_on_the_results": {"notes": ["The plasma frequency is 2.32 eV in the ab plane and 0.82 along c, with a root mean square of 1.95. On their own k-mesh, these sums have 0.32 states per eV and atom at the Fermi level.", "The resistivity times λ is 33.9 × 10⁻¹⁶ Ω m² in the ab plane and 215 along c, with a harmonic mean of 47.2."]}, "run_times": {"this_property": ["r²SCAN+rVV10 single point with band energies, 5 runs (11 atoms, 144 k-points): from 7 s (bands at 35 k-points) to 28 s (bands at 320 k-points) on 16 vCPUs (AMD EPYC), summing to 83 s.", "BoltzTraP2, band interpolation and Boltzmann transport, 3 runs (11 atoms, 6 bands): from 2 s (35 irreducible k-points) to 3 s (87 irreducible k-points) on 4 vCPUs (AMD EPYC), summing to 7 s.", "Together these used 23 vCPU-minutes."]}}